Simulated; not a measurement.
{"formula": "Ba3Nb2O2(PO4)4", "space_group": "P-1", "property": "surface energy and band edges", "of": {"face": "(0 1 0)", "termination": "half a plane of BaO2, with O at 0.59 Å beneath it as cut"}, "method": {"name": "r²SCAN on a slab", "program": "dft", "known_error": "In our r²SCAN tests on ten faces, ionisation energies were 0.8 eV too low on average and up to 1.7 (MgO and ZnO), and seven faces' affinities 0.4 eV off on average and up to 1.2; the surface energy is untested."}, "notes": ["The band edges are the crystal's own, and leave out the face's states in the gap.", "The cut leaves half of one plane on each side, and a face that ends in a whole plane can have very different values.", "The cut breaks 19.3 Ba–O (2.73 to 3.22 Å) bonds per nm², for the two new faces together.", "The slab is bare and stoichiometric. A learned potential (PET-OMat) chose its cut and starting positions, from which r²SCAN relaxed it, with its middle held. A reconstruction may have been missed.", "The remaining notes are on the crystal's structure and ground state.", "In a wide-gap oxide of Ti, V, Nb, Ta, Mo or W, the gap in r²SCAN is typically 0 to 15% below the measured edge of absorption, by our tests."], "values": {"surface_energy_J_per_m2": 0.58, "ionisation_energy_eV": 6.62, "electron_affinity_eV": 2.91, "gap_at_face_eV": 3.51, "filled_surface_states_above_valence_top_eV": 0.2, "tensile_surface_stress_averaged_over_directions_N_per_m": -0.1, "outer_atoms_move_out_from_slab_middle_A": {"O": {"least": -0.14, "greatest": 0.14}, "Ba": -0.25}}, "structure": {"cell": {"a": 4.943, "b": 8.986, "c": 9.564, "alpha": 87.42, "beta": 79.97, "gamma": 78.92}, "sites": [["Ba", "1a", 0, 0, 0], ["Ba", "2i", 0.5056, 0.7706, 0.4067], ["Nb", "2i", 0.2339, 0.6162, 0.7714], ["P", "2i", 0.2034, 0.6306, 0.1396], ["P", "2i", 0.3188, 0.1232, 0.2793], ["O", "2i", 0.034, 0.7525, 0.2406], ["O", "2i", 0.0462, 0.1871, 0.2169], ["O", "2i", 0.0652, 0.4902, 0.1396], ["O", "2i", 0.249, 0.0676, 0.4304], ["O", "2i", 0.232, 0.5691, 0.5956], ["O", "2i", 0.2558, 0.6919, 0.9878], ["O", "2i", 0.4677, 0.2608, 0.2865], ["O", "2i", 0.4881, 0.5718, 0.1913], ["O", "2i", 0.4935, 0.0011, 0.1797]], "relaxed_in": "r²SCAN", "starting_structure": "a measured one from the Crystallography Open Database", "slab": {"atoms": 162, "thickness_A": 26.5, "surface_cell": {"a": 9.56, "b": 9.89, "gamma": 80.0}}}, "ground_state": {"method": "r²SCAN", "program": "dft", "energy_above_hull_meV_per_atom": 0, "magnetic_order": "none"}, "notes_on_the_results": {"notes": ["A calculation of the band edges in HSE06 failed."]}, "run_times": {"this_property": ["The learned potential PET-OMat, first guess at the structure, which DFT may not use (27 atoms): 16 s on 4 vCPUs (AMD EPYC).", "The learned potential PET-OMat, screening and relaxations of candidate slabs, 4 runs: from 3.1 min (at most 128 atoms, 1 face) to 14 min (at most 128 atoms, 16 faces) on 16 vCPUs (Intel Xeon), summing to 27 min.", "r²SCAN relaxation in a fixed cell, 5 runs (cell with vacuum): from 48 s (54 atoms, 8 k-points, 10 steps) to 3.7 min (162 atoms, 4 k-points, 9 steps) on 16 vCPUs (AMD EPYC), summing to 8.2 min.", "r²SCAN single point, 10 runs: from 14 s (27 atoms, 45 k-points) to 1.7 min (162 atoms, 9 k-points, cell with vacuum) on 16 vCPUs (AMD EPYC), summing to 6.1 min.", "r²SCAN single point with band energies, 2 runs (cell with vacuum): 1.7 min (81 atoms, 15 k-points, bands at 29 k-points) and 4.1 min (162 atoms, 9 k-points, bands at 14 k-points) on 16 vCPUs (AMD EPYC).", "r²SCAN single point with band energies, 2 runs (27 atoms, bands at 1 k-point): 17 s (16 k-points) and 19 s (20 k-points) on 4 vCPUs (AMD EPYC).", "HSE06 single point with band energies (27 atoms, 16 k-points, bands at 1 k-point): 21 s on 16 vCPUs (AMD EPYC).", "HSE06 single point (54 atoms, 6 k-points, cell with vacuum): 19 min on 16 vCPUs (AMD EPYC).", "HSE06 single point, unfinished (108 atoms, 4 k-points, cell with vacuum): 5.0 h on 32 vCPUs (AMD EPYC).", "Together these used 178 vCPU-hours.", "These runs were for 3 cuts of its faces together."]}}